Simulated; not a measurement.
{"formula": "Rb2TcF6", "space_group": "P-3m1", "property": "electronic permittivity and Born charges", "method": {"name": "HSE06 perturbation theory, with the ions held, on the structure from r²SCAN, in its magnetic order and averaged over that order's domains", "program": "dft", "known_error": "In our tests of HSE06 on 15 magnetic insulators, beside four in which it gave no value or didn't finish, the electronic permittivity was typically 6% from the measured one, and no crystal's mean error was much over 10%, except in two compounds of Eu, whose values were 20 and 51% too high, but no tested crystal had a moment on a 4d or 5d metal."}, "notes": ["The indices and the reflectance, at normal incidence, hold well below the gap and above the vibrations, and the polarisability is by Clausius and Mossotti's relation. A single permittivity is a mean over directions, and the single index and the reflectance follow from the mean electronic permittivity. The principal indices are listed lowest first, and the birefringence is their spread.", "Tensors have x along a and y in the plane of a and b, and a Born tensor is that of the atom at its site's listed position, with a row for each direction of the field.", "The structure's stability wasn't tested in HSE06.", "The remaining notes are on the crystal's structure and ground state.", "r²SCAN can choose the wrong magnetic order, or give one to a crystal that really has none."], "caution": "The crystal's structure or ground state is in some doubt; see the notes after the results.", "values": {"electronic_permittivity": 2.24, "refractive_index": 1.5, "principal_refractive_indices": [1.48, 1.505, 1.505], "birefringence": 0.025, "reflectance_below_the_gap": 0.04, "electronic_polarisability_Å3_per_formula_unit": 10.3, "electronic_permittivity_tensor": [[2.27, 0, 0], [0, 2.27, 0], [0, 0, 2.19]], "born_charges_e": [{"site": "Rb", "mean": 1.3, "tensor": [[1.32, 0, 0], [0, 1.32, 0], [0, 0, 1.26]]}, {"site": "Tc", "mean": 3.82, "tensor": [[3.93, 0, 0], [0, 3.93, 0], [0, 0, 3.6]]}, {"site": "F", "mean": -1.07, "tensor": [[-1.29, 0.34, 0.49], [0.34, -0.9, -0.28], [0.49, -0.28, -1.02]]}]}, "structure": {"cell": {"a": 5.981, "c": 4.759}, "sites": [["Rb", "2d", "1/3", "2/3", 0.2944], ["Tc", "1a", 0, 0, 0], ["F", "6i", 0.157, 0.843, 0.776]], "relaxed_in": "r²SCAN", "starting_structure": "a measured one from the Crystallography Open Database"}, "ground_state": {"method": "r²SCAN", "program": "dft", "energy_above_hull_meV_per_atom": 0, "magnetic_order": "antiferromagnetic"}, "notes_on_the_results": {"notes": ["The remaining notes are on the crystal's structure and ground state.", "Without a U, the gap in r²SCAN of a compound with moments on an open d shell can be several times too narrow."]}, "run_times": {"this_property": ["HSE06 single point (18 atoms, 18 k-points, spin-polarised): 21 s on 16 vCPUs (AMD EPYC).", "HSE06 DFPT permittivity and Born charges with their ground state (18 atoms, 18 k-points, further k-points of its own for the field's response, spin-polarised): 2.1 min on 32 vCPUs (AMD EPYC).", "Together these used 72 vCPU-minutes."]}}